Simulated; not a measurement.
{"material": "amorphous Ti₈₈Sc₁₂ oxide", "nominal_atomic_percent": {"O": 65.99, "Sc": 4.08, "Ti": 29.93}, "how_its_cells_were_made": "The learned potential PET-MAD-S 1.6 cooled 6 melts of about 100 atoms (starting temperature 2800 to 3200 K) at 62 to 71 K/ps, with its pressure corrected to DFT's, to 45% of their starting temperature, and then to 300 K in a few ps. VASP, in r²SCAN+rVV10 without spin, then relaxed each glass's atoms and volume at 0 K. Springs kept the hot anions from pairing. So fast a quench leaves more disorder than a real glass has, and the composition may really crystallise or unmix.", "cell": "Number 1 of 6. One cell's values scatter about the glass's.", "atoms_in_the_cell": {"O": 66, "Sc": 4, "Ti": 30}, "structure": {"method": "A learned potential's quench, last relaxed in r²SCAN+rVV10 by our DFT code.", "cubic_cell_side_angstrom": 10.545, "positions_angstrom": {"O": [[4.83, 6.62, 5.16], [1.24, 1.89, 9.45], [3.49, 0.54, 9.59], [1.84, 7.6, 3.52], [4.21, 1.95, 1.03], [6.88, 3.0, 7.01], [8.87, 5.03, 7.73], [5.6, 3.8, 4.73], [3.64, 4.57, 6.57], [3.51, 4.15, 2.86], [4.06, 9.31, 4.75], [0.05, 0.15, 7.79], [7.33, 4.08, 10.44], [0.83, 0.63, 0.91], [8.58, 3.1, 4.47], [7.39, 7.99, 8.72], [6.19, 6.98, 0.13], [3.29, 2.22, 4.78], [1.23, 8.72, 9.37], [6.49, 8.72, 3.57], [6.16, 5.97, 7.54], [2.23, 10.52, 3.38], [0.06, 2.48, 2.48], [9.52, 7.35, 4.29], [5.62, 2.45, 9.37], [4.82, 9.72, 1.78], [6.49, 1.15, 1.03], [4.34, 8.66, 9.64], [3.99, 6.3, 8.9], [8.88, 5.05, 2.92], [1.82, 1.7, 6.65], [8.07, 0.87, 8.62], [9.18, 9.43, 10.0], [7.31, 9.44, 1.05], [4.75, 4.57, 0.63], [1.91, 3.24, 0.87], [3.36, 3.57, 9.01], [0.43, 7.43, 1.0], [1.06, 9.09, 5.63], [6.02, 10.49, 9.39], [7.29, 7.79, 5.57], [8.99, 6.37, 10.19], [9.01, 1.51, 0.62], [10.43, 9.5, 2.51], [1.99, 5.57, 10.2], [0.05, 0.76, 4.59], [9.99, 4.31, 0.57], [0.86, 5.19, 2.42], [5.22, 8.52, 7.25], [9.69, 2.94, 9.14], [8.43, 7.35, 1.86], [1.75, 6.8, 7.6], [3.67, 6.78, 1.59], [4.99, 0.74, 7.09], [0.9, 3.97, 4.87], [2.35, 9.07, 1.04], [8.08, 0.52, 3.49], [5.42, 1.07, 3.55], [7.53, 5.24, 5.41], [8.27, 10.46, 6.23], [9.54, 2.37, 6.56], [2.71, 9.65, 7.31], [9.73, 8.17, 7.41], [1.26, 3.93, 7.53], [6.46, 5.99, 3.0], [6.33, 3.34, 2.42]], "Sc": [[2.71, 7.52, 10.24], [8.11, 6.86, 7.14], [2.54, 0.12, 5.45], [3.31, 8.78, 2.81]], "Ti": [[2.96, 2.29, 10.13], [2.25, 3.4, 5.96], [8.91, 1.13, 5.0], [4.57, 2.71, 3.59], [5.32, 5.16, 6.09], [6.34, 1.49, 8.06], [5.93, 3.07, 0.55], [5.34, 6.04, 1.45], [0.63, 9.3, 0.51], [0.03, 2.45, 0.32], [0.66, 0.62, 2.78], [4.86, 0.22, 0.33], [10.35, 3.95, 3.45], [6.54, 10.45, 2.72], [9.85, 6.12, 1.38], [5.49, 7.33, 8.8], [7.76, 7.31, 3.74], [2.48, 4.84, 1.57], [7.25, 4.29, 3.65], [5.43, 8.31, 5.41], [7.89, 0.34, 10.45], [8.34, 3.8, 6.43], [9.05, 9.9, 7.82], [8.85, 4.53, 9.63], [4.23, 9.97, 8.17], [0.43, 8.43, 4.03], [7.94, 7.98, 0.07], [1.11, 8.43, 7.47], [2.51, 5.14, 8.47], [0.39, 2.1, 7.81]]}}, "density": {"method": "The volume that VASP's r²SCAN+rVV10 gave after the learned potential's quench.", "known_error": "It was 4% from the measured density (root mean square) in 45 oxide glasses and dense films.", "g_per_cm3": 3.78}, "thermal_conductivity": {"method": "Calculated by the harmonic theory of Allen and Feldman, in r²SCAN+rVV10 without spin, by our plane-wave PAW DFT code. That relaxed the cell's atoms again at its volume, to 0.003 eV/Å, and found its force constants by perturbation theory, at 500 eV and Γ. They were interpolated to 4×4×4 wavevectors, with the long-ranged forces of the Born charges. A mode's diffusivity sums its couplings to the others by the heat flux, and we gave that sum's delta function a Gaussian's standard deviation of 1.2 meV, which is four spacings of the lower half of the modes. The modes have Bose–Einstein statistics, and the structure is frozen at every temperature. Anharmonicity, the long free paths of sound waves, any electrons' heat and a film's interfaces are left out.", "known_error": "It usually reads low, and it failed its check on films. For about 55 bulk oxide glasses at room temperature, it gave a median 0.8 of the measured value, and 0.65 to 1.1 for eight in ten. About a quarter of those were measured as diffusivities, which we multiplied by our own heat capacities. For 19 oxide and nitride films the median was 0.8 too, but that range was 0.5 to 1.6, and it predicted the changes between one laboratory's films no better than assuming none. In–Zn and In–Ga–Zn oxides read 0.45 to 0.75, and no oxide of Hf or Zr could be checked. Other temperatures are nearly unchecked, and the cold values can be much lower still, as Si₃N₄'s was at 100 K.", "cautions": ["Some of these results are doubtful; see the notes after them."], "at_300_k_w_per_m_k": 1.15, "along_x_y_and_z_at_300_k_w_per_m_k": [1.11, 1.17, 1.16], "by_temperature_w_per_m_k": {"100 K": 0.514, "150 K": 0.753, "200 K": 0.929, "250 K": 1.06, "300 K": 1.15, "400 K": 1.27, "500 K": 1.34, "600 K": 1.38}, "notes_on_the_results": {"cautions": ["In this cell, some interpolated modes away from Γ are imaginary, and are left out."]}}, "dielectric_response": {"method": "Perturbation theory in r²SCAN+rVV10 by our DFT code, on a shifted 2×2×2 mesh, with the ions' part from the harmonic modes at Γ. One soft mode can dominate that part in a cell.", "known_error": "These weren't themselves checked against measurements. In 356 oxide cells both constants were a median 2% above those of a method in VASP, whose static constant erred by about 25% against measured oxides. That one was 1.6 to 1.8 times too high for five of nine films with much La or Zr, and only 0.4 to 0.6 of the four highest measured constants, those of Nb₂O₅, SrTa₂O₆, LaLuO₃ and a bismuth borate.", "electronic_dielectric_constant": 5.27, "static_dielectric_constant": 28.2, "mean_born_charges_e": {"O": -2.63, "Sc": 4.26, "Ti": 5.21}}, "run_times": ["r²SCAN+rVV10 relaxation, perturbation theory with a field and Allen–Feldman sums in our DFT code (100 atoms): 457 s on 16 vCPUs (AMD EPYC)."]}